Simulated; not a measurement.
{"formula": "Tl2Ni2US4", "space_group": "C2/m", "property": "magnetic ground state among collinear orders", "method": {"name": "r²SCAN", "program": "dft", "known_error": "On compounds of Ce, Yb and the actinides in our tests, it told rightly whether a magnet has a net moment or is an antiferromagnet in 29 of 41, and gave moments to 30 of 43 that have no magnetic order. Its competing phases and elements may have used any of our builds. Put on one zero, their energies agreed within 0.13 meV per atom in nine of ten, but about one magnetic run in fifty ended in another state."}, "notes": ["The moments are spins alone, and a site's is that within a sphere whose radius is about 0.4 of its atom's shortest bond.", "A label such as S1 counts that element's sites, in the structure's order.", "The values with spin–orbit coupling rest on a further run, with no atom moved and the spins started along c. All the others leave it out. A small change in an actinide's spin doesn't show that the coupling matters little.", "The polarisation is averaged over about 0.1 eV, and is negative since it favours the spin of the negative moments.", "A partly filled 5f shell has several states in r²SCAN, and a calculation can end in one that is up to 0.1 eV per atom above the lowest, with another gap and another ranking of the magnetic orders. In our tests, r²SCAN's volumes for metals with moments on uranium ran from 4% too small to 7% too large.", "The moments on uranium are the spins alone, without the orbital moment, which opposes the spin and is usually as large or larger. The real moments on uranium, and their order, may be quite different, and in many such metals they vanish.", "r²SCAN can give a metal moments that are too large, or that the real one lacks, and can choose the wrong order."], "caution": "Some of these results are doubtful; see the notes after them.", "values": {"magnetic_order": "ferrimagnetic", "kind_of_order_is_decided_in_this_method": false, "net_moment_μB_per_formula_unit": 0.0, "site_moments_μB": {"Ni": 0.79, "U": -1.8, "S1": 0.13, "S2": 0.07}, "spin_polarisation_at_fermi_level_percent": -94, "whole_band_gap_of_the_insulating_spin_eV": 1.03, "with_spin_orbit": {"sizes_of_spin_moments_μB": {"Ni": 0.76, "U": 1.61}, "net_spin_moment_μB_per_formula_unit": 0.11}, "without_it_on_the_same_k_points": {"sizes_of_spin_moments_μB": {"Ni": 0.79, "U": 1.8}, "net_spin_moment_μB_per_formula_unit": 0.0}, "list_of_orders": [{"order": "the ground state's order (spins opposed in none of the Ni–Ni pairs at 2.64 Å, all of the Ni–U pairs at 3.27 Å, all at 4.42 Å and all at 7.48 Å)", "energy_meV_per_magnetic_atom": 0}, {"order": "spins opposed in none of the Ni–Ni pairs at 2.64 Å, all of the Ni–U pairs at 3.27 Å, all at 4.42 Å and none at 7.48 Å", "energy_meV_per_magnetic_atom": 1.7}, {"order": "spins opposed in half of the Ni–Ni pairs at 2.64 Å, half of the Ni–U pairs at 3.27 Å, none at 4.42 Å and half at 7.48 Å (0.3 μB on Ni)", "energy_meV_per_magnetic_atom": 29}, {"order": "spins opposed in all of the Ni–Ni pairs at 2.64 Å, all of the Ni–U pairs at 3.27 Å, none at 4.42 Å and all at 7.48 Å (0.3 μB on Ni)", "energy_meV_per_magnetic_atom": 30}]}, "structure": {"cell": {"a": 14.088, "b": 3.884, "c": 7.667, "beta": 108.58}, "sites": [["Tl", "4i", 0.142, 0, 0.5754], ["Ni", "4i", 0.3147, 0, 0.0059], ["U", "2a", 0, 0, 0], ["S", "4i", 0.1986, 0, 0.157], ["S", "4i", 0.4704, 0, 0.2228]], "relaxed_in": "r²SCAN", "starting_structure": "a calculated one from the Alexandria database"}, "ground_state": {"method": "r²SCAN", "program": "dft", "energy_above_hull_meV_per_atom": 29}, "notes_on_the_results": {"notes": ["Another order lies about as low in the rougher runs, and the net moment is small, so the kind of order isn't decided.", "By their coarse meshes of k-points, the list's energies can be several meV off.", "Spins are parallel out to 2.64 Å, and opposed in all of the Ni–U pairs at 3.27 Å and in none of the Ni–Ni pairs at 3.88 Å.", "This is the lowest state found from 12 collinear starts. The list's distances and energies, per Ni or U atom, are from rougher runs with fewer k-points, on the structure relaxed from parallel spins. Some spins of a parallel start turned over by themselves, so there is no relaxed parallel state to compare with. The list leaves out further states, from +30 up.", "It is a half-metal, with its gap in the spin of the positive moments. The polarisation's average reaches an edge of that gap, so the polarisation isn't a half-metal's 100% in the other spin, and the crystal may only be near one. DFT can miss strong correlation in the 5f bands of uranium, so the real states at the Fermi level may be quite different."]}}